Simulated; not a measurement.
{"subject": "A step of wet etching: the Si–Sb bond of SiF₃–SbH₂, attacked in water by OH⁻, with 3 further water molecules", "context": "The cluster is a free molecule that stands for one site of antimony-doped silicon, with no lattice to hold it. The etchant is met in TMAH, KOH and ammonia baths. Clusters and etchants are crossed systematically, so this needn't be a workable etch, and one step's rate isn't a film's etch rate.", "cluster_smiles": "F[Si:1](F)(F)[SbH2:2]", "etchant_smiles": "[OH-:3]", "numbered_atoms": "1 is the centre, 2 leaves it, and 3 or an atom like it attacks. Protons on N, O, S and halogens are free to move, so the names are of the starting forms.", "total_charge": -1, "method": {"search": "A learned potential (OrbMol-v2), with a correction for the solvent that we fitted to DFT, searched at random for the complexes, intermediates and saddles, with protons passing directly or by way of the other molecules. It kept only paths on which the named etchant breaks the named bond, though a water may bind the centre too, and which leave the cluster's other bonds whole. So an attack by another of the molecules, on another bond or on a capping group may be faster. Most of that search ran on a quicker network that we taught to copy the potential, which then refined the lowest. All structures are closed shells, so no path by way of radicals, or of the solid's own electrons and holes, was searched.", "structures_and_vibrations": "B3LYP-D4 in PySCF, in a C-PCM continuum of water with SMD's radii (but at least 2 Å for metals), then converged the lowest candidates, followed each saddle downhill to both its ends by relaxations in short steps, and gave the vibrations, by differences of its forces. Its basis is def2-SVP on H to F, and def2-TZVP on heavier atoms without the main groups' f functions, with diffuse functions on N, chalcogens and halogens. Every structure, vibration and energy here is from DFT or beyond. ", "energies": "Final energies are single points by PySCF, in the def2-TZVPD basis with density fitting, in SMD's continuum of water at 25 °C, with SMD18's radii for Br and I and at least 2 Å for each metal. Elements past Kr have def2's scalar-relativistic core potentials, and there is no other relativity, no spin–orbit coupling and no counterpoise correction. The second continuum is C-PCM, with 1.2 times the van der Waals radii (1.32 Å for H, and at least 2.4 Å for metals) and no surface tensions. The values in a vacuum are on the same structures. There most ions with two or more negative charges don't bind their last electrons, which only the basis holds in. CCSD(T) is a composite estimate of its basis limit in a vacuum, with ωB97M-V's solvation energy added: Hartree–Fock in quadruple zeta, MP2's correlation extrapolated from triple and quadruple zeta (both by PySCF), and Psi4's DLPNO-CCSD(T) less its local MP2 in triple zeta, with its normal cut-offs, but for a tight one on pairs and looser ones on triples. The bases are jun-cc-pV(n+d)Z for H, B to F and Al to Cl, cc-pwCVnZ for the d block, and aug-cc-pwCVnZ less its highest diffuse shell for the heavier p block, with core potentials from Cu on. The d block's outer cores and the heavier p block's d shells are correlated, and other cores are frozen. On 14 small reactions of ours, the local approximation was 0.014 eV (0.6% of their mean size) from canonical CCSD(T) on average, and at most 0.04 eV (3%), and bound every complex a little too weakly.", "charges_and_bond_orders": "Charges, Wiberg's bond orders (both in intrinsic atomic orbitals) and frontier levels are ωB97M-V's in SMD. Atoms are numbered by their lines in that point's own structure, and angles are in degrees.", "free_energies": "A free energy adds to each method's energy the zero-point and thermal terms of a rigid rotor and harmonic oscillator, with Grimme's free-rotor entropy for soft modes, at 1 mol/L. Each state is the lowest arrangement that was found for it, with no symmetry number or entropy of conformers, so values are for one bond. Changes of conformer and of hydrogen bonds, the moves of protons away from an intermediate's centre or within the reactants' and products' complexes, and a metal's uptake of water are all taken to be fast.", "barriers_and_rates": "The barrier is the largest rise in free energy along the path, from the separate reactants, their complex, or any intermediate that is reached before that rise's top. B3LYP-D4, with estimated thermal terms, judges which minima off the path are so reached. But where such a minimum seemed deep enough to raise the barrier, and its way in lay within about 30 kJ/mol of that top, ωB97M-V at 25 °C settles it for all methods. Every method's barrier is along the path that is lowest by ωB97M-V, which needn't be its own lowest. Rates are Eyring's, with no tunnelling or recrossing. The continuum is that of pure water at 25 °C at every temperature, which is a rough stand-in for a hot or concentrated bath, and its own entropy is counted in the energy. Bringing molecules together costs a gas's entropy here, so a barrier from the separate reactants probably grows too fast with temperature, by roughly 15 kJ/mol in 100 K, and these rates give no reliable activation energy."}, "known_errors": "These calculations missed their check against measurements, in every method. On 31 measured rates of molecules in water, ωB97M-V's barriers are 13 kJ/mol (17%) off on average, which is over a hundredfold in rate. It orders 49 of 53 clearly different pairs of molecules' rates rightly, but its differences are about as far off as the measured ones are large. Against 19 etch rates of Si, Ge and their compounds, each taken as one site's barrier, it's 27 kJ/mol (30%) off, and orders only 16 of 21 clear pairs rightly, so it doesn't predict selectivities. Its 22 activation energies are 30 kJ/mol (51%) too low on average. No molecule tested an oxidation, fluoride's attack on Si, or any bond of Si or Ge but Si–O, and nothing tested HfO₂, ZrO₂, a low-k film or any III–V compound but AlN. Water's own path also runs in such a bath, so a barrier above water's doesn't mean that this etchant slows the step. In our own tests, three new searches in place of the one, with an earlier and less thorough way of following them up, moved 102 barriers by 4 kJ/mol (6%) on average, 13 of them by over 10, and by at most 26. Converging and vibrating the structures again in a triple-zeta basis on every atom moved 21 smaller cases' barriers by 1.2 kJ/mol (1.4%) on average, and by at most 4. The forces leave out the grid's response. Adding it, on a finer grid, moved 34 structures' free energies by 0.3 kJ/mol on average (0.4% of a typical barrier), and by at most 3.", "separate_reactants": {"about": "The zero of every level is the cluster alone at 1 mol/L, and the etchant together with its waters at 1 mol/L, each in the continuum.", "cluster": {"centre": "Si2", "centre's_charge": 1.63, "centre's_neighbours": [{"atoms": "Si2–Sb5", "group": "SbH₂, which leaves", "length_ang": 2.571, "bond_order": 0.98, "charge": 0.29}, {"atoms": "Si2–F1", "group": "F", "length_ang": 1.61, "bond_order": 0.63, "charge": -0.58, "hydrogen_bonds_accepted": 0, "angle_from_the_leaving_atom": 114}, {"atoms": "Si2–F3", "group": "F", "length_ang": 1.61, "bond_order": 0.63, "charge": -0.58, "hydrogen_bonds_accepted": 0, "angle_from_the_leaving_atom": 117}, {"atoms": "Si2–F4", "group": "F", "length_ang": 1.61, "bond_order": 0.63, "charge": -0.58, "hydrogen_bonds_accepted": 0, "angle_from_the_leaving_atom": 113}], "highest_filled_eV": -9.623, "lowest_empty_eV": 0.764}, "etchant_with_its_waters": {"molecules": "OH⁻ + 3 H₂O", "highest_filled_eV": -9.85}}, "mechanism": "associative: the centre takes a new group, and the bond breaks afterwards", "lowest_path_found": [{"point": "the reactants' complex", "molecules": "SbSiH₂F₃ + OH⁻ + 3 H₂O", "free_energy_at_25_C_kJ_per_mol": {"ωB97M-V": 34.6, "PBE0-D3(BJ)": 34.5, "r²SCAN-D4": 32.4, "LC-ωPBE-D3(BJ)": 35.3, "CCSD(T)": 36.0, "ωB97M-V in C-PCM": 44.3}, "energy_without_thermal_terms_by_ωB97M-V_kJ_per_mol": -19.1, "centre": "Si2", "centre's_charge": 1.62, "centre's_neighbours": [{"atoms": "Si2–Sb5", "group": "SbH₂, which leaves", "length_ang": 2.57, "bond_order": 0.98, "charge": 0.28}, {"atoms": "Si2–F1", "group": "F", "length_ang": 1.611, "bond_order": 0.63, "charge": -0.58, "hydrogen_bonds_accepted": 0, "angle_from_the_leaving_atom": 116}, {"atoms": "Si2–F3", "group": "F", "length_ang": 1.61, "bond_order": 0.63, "charge": -0.57, "hydrogen_bonds_accepted": 0, "angle_from_the_leaving_atom": 114}, {"atoms": "Si2–F4", "group": "F", "length_ang": 1.608, "bond_order": 0.64, "charge": -0.58, "hydrogen_bonds_accepted": 0, "angle_from_the_leaving_atom": 114}]}, {"point": "held point 1", "what": "No lower saddle was found for this part, in which Si2–O8 forms and H16 moves from O8 to O7. In its place this is the structure relaxed with Si2–O8 held apart, from which DFT falls to the bonded side when it's let go.", "force_left_on_that_bond_eV_per_ang": 0.01, "free_energy_at_25_C_kJ_per_mol": {"ωB97M-V": 34.8, "PBE0-D3(BJ)": 36.3, "r²SCAN-D4": 33.8, "LC-ωPBE-D3(BJ)": 35.8, "CCSD(T)": 38.3, "ωB97M-V in C-PCM": 38.3}, "energy_without_thermal_terms_by_ωB97M-V_kJ_per_mol": -20.9, "centre": "Si2", "centre's_charge": 1.62, "centre's_neighbours": [{"atoms": "Si2–Sb5", "group": "SbH₂, which leaves", "length_ang": 2.57, "bond_order": 0.97, "charge": 0.27}, {"atoms": "Si2–F1", "group": "F", "length_ang": 1.609, "bond_order": 0.63, "charge": -0.58, "hydrogen_bonds_accepted": 0, "angle_from_the_leaving_atom": 116}, {"atoms": "Si2–F3", "group": "F", "length_ang": 1.609, "bond_order": 0.63, "charge": -0.58, "hydrogen_bonds_accepted": 0, "angle_from_the_leaving_atom": 114}, {"atoms": "Si2–F4", "group": "F", "length_ang": 1.614, "bond_order": 0.63, "charge": -0.58, "hydrogen_bonds_accepted": 0, "angle_from_the_leaving_atom": 114}, {"atoms": "Si2–O8", "group": "OH₂", "length_ang": 3.37, "bond_order": 0.03, "charge": -0.87, "hydrogen_bonds_accepted": 0, "angle_from_the_leaving_atom": 76}], "other_imaginary_modes_counted_as_real_per_cm": ["11i"]}, {"point": "intermediate 1", "what": "an adduct", "molecules": "SbSiH₃OF₃⁻ + 3 H₂O", "free_energy_at_25_C_kJ_per_mol": {"ωB97M-V": -64.4, "PBE0-D3(BJ)": -57.2, "r²SCAN-D4": -62.6, "LC-ωPBE-D3(BJ)": -63.1, "CCSD(T)": -59.3, "ωB97M-V in C-PCM": -77.1}, "energy_without_thermal_terms_by_ωB97M-V_kJ_per_mol": -143.4, "centre": "Si2", "centre's_charge": 1.66, "centre's_neighbours": [{"atoms": "Si2–Sb5", "group": "SbH₂, which leaves", "length_ang": 2.611, "bond_order": 0.86, "charge": 0.06}, {"atoms": "Si2–F1", "group": "F", "length_ang": 1.725, "bond_order": 0.48, "charge": -0.66, "hydrogen_bonds_accepted": 0, "angle_from_the_leaving_atom": 90}, {"atoms": "Si2–F3", "group": "F", "length_ang": 1.656, "bond_order": 0.58, "charge": -0.61, "hydrogen_bonds_accepted": 0, "angle_from_the_leaving_atom": 119}, {"atoms": "Si2–F4", "group": "F", "length_ang": 1.72, "bond_order": 0.48, "charge": -0.66, "hydrogen_bonds_accepted": 0, "angle_from_the_leaving_atom": 89}, {"atoms": "Si2–O7", "group": "OH", "length_ang": 1.674, "bond_order": 0.7, "charge": -0.9, "hydrogen_bonds_accepted": 1, "angle_from_the_leaving_atom": 126}]}, {"point": "saddle 1", "what": "Between the two ends of its descents, Si2–Sb5 breaks.", "unstable_mode_per_cm": "62i", "that_mode_mostly_changes": ["Si2–Sb5"], "free_energy_at_25_C_kJ_per_mol": {"ωB97M-V": -33.9, "PBE0-D3(BJ)": -26.3, "r²SCAN-D4": -33.2, "LC-ωPBE-D3(BJ)": -20.8, "CCSD(T)": -35.1, "ωB97M-V in C-PCM": -57.2}, "energy_without_thermal_terms_by_ωB97M-V_kJ_per_mol": -103.4, "centre": "Si2", "centre's_charge": 2.05, "centre's_neighbours": [{"atoms": "Si2–Sb5", "group": "SbH₂, which leaves", "length_ang": 3.55, "bond_order": 0.18, "charge": -0.54}, {"atoms": "Si2–F1", "group": "F", "length_ang": 1.616, "bond_order": 0.61, "charge": -0.6, "hydrogen_bonds_accepted": 0, "angle_from_the_leaving_atom": 169}, {"atoms": "Si2–F3", "group": "F", "length_ang": 1.599, "bond_order": 0.64, "charge": -0.57, "hydrogen_bonds_accepted": 0, "angle_from_the_leaving_atom": 72}, {"atoms": "Si2–F4", "group": "F", "length_ang": 1.597, "bond_order": 0.64, "charge": -0.57, "hydrogen_bonds_accepted": 0, "angle_from_the_leaving_atom": 77}, {"atoms": "Si2–O9", "group": "OH", "length_ang": 1.594, "bond_order": 0.84, "charge": -0.91, "hydrogen_bonds_accepted": 1, "angle_from_the_leaving_atom": 88}], "other_imaginary_modes_counted_as_real_per_cm": ["12i"]}, {"point": "intermediate 2", "what": "an intermediate with the bond broken and a new group on the centre", "molecules": "SiHOF₃ + SbH₂⁻ + 3 H₂O", "free_energy_at_25_C_kJ_per_mol": {"ωB97M-V": -53.7, "PBE0-D3(BJ)": -49.9, "r²SCAN-D4": -57.6, "LC-ωPBE-D3(BJ)": -44.0, "CCSD(T)": -57.3, "ωB97M-V in C-PCM": -77.8}, "energy_without_thermal_terms_by_ωB97M-V_kJ_per_mol": -118.2, "centre": "Si2", "centre's_charge": 2.12, "centre's_neighbours": [{"atoms": "Si2–Sb5", "group": "SbH₂, which leaves", "length_ang": 4.355, "bond_order": 0, "charge": -0.57}, {"atoms": "Si2–F1", "group": "F", "length_ang": 1.591, "bond_order": 0.65, "charge": -0.58, "hydrogen_bonds_accepted": 0, "angle_from_the_leaving_atom": 160}, {"atoms": "Si2–F3", "group": "F", "length_ang": 1.592, "bond_order": 0.65, "charge": -0.57, "hydrogen_bonds_accepted": 0, "angle_from_the_leaving_atom": 54}, {"atoms": "Si2–F4", "group": "F", "length_ang": 1.595, "bond_order": 0.64, "charge": -0.57, "hydrogen_bonds_accepted": 0, "angle_from_the_leaving_atom": 81}, {"atoms": "Si2–O6", "group": "OH", "length_ang": 1.576, "bond_order": 0.9, "charge": -0.95, "hydrogen_bonds_accepted": 0, "angle_from_the_leaving_atom": 84}]}, {"point": "saddle 2", "what": "Between the two ends of its descents, H18 moves from O6 to O8.", "unstable_mode_per_cm": "493i", "that_mode_mostly_changes": ["O8–H18", "O6–H18"], "free_energy_at_25_C_kJ_per_mol": {"ωB97M-V": -44.2, "PBE0-D3(BJ)": -43.5, "r²SCAN-D4": -52.9, "LC-ωPBE-D3(BJ)": -36.5, "CCSD(T)": -47.9, "ωB97M-V in C-PCM": -69.6}, "energy_without_thermal_terms_by_ωB97M-V_kJ_per_mol": -104.6, "note": "By ωB97M-V, with the thermal terms, it lies under a neighbouring minimum, and so is no barrier from that side.", "centre": "Si2", "centre's_charge": 2.09, "centre's_neighbours": [{"atoms": "Si2–Sb5", "group": "SbH₂, which leaves", "length_ang": 4.404, "bond_order": 0, "charge": -0.59}, {"atoms": "Si2–F1", "group": "F", "length_ang": 1.598, "bond_order": 0.64, "charge": -0.58, "hydrogen_bonds_accepted": 0, "angle_from_the_leaving_atom": 163}, {"atoms": "Si2–F3", "group": "F", "length_ang": 1.596, "bond_order": 0.64, "charge": -0.58, "hydrogen_bonds_accepted": 0, "angle_from_the_leaving_atom": 76}, {"atoms": "Si2–F4", "group": "F", "length_ang": 1.598, "bond_order": 0.64, "charge": -0.58, "hydrogen_bonds_accepted": 0, "angle_from_the_leaving_atom": 60}, {"atoms": "Si2–O6", "group": "OH", "length_ang": 1.568, "bond_order": 0.93, "charge": -0.99, "hydrogen_bonds_accepted": 1, "angle_from_the_leaving_atom": 82}], "other_changing_bonds": [{"atoms": "O6–H18", "length_ang": 1.184, "bond_order": 0.44}, {"atoms": "O8–H18", "length_ang": 1.229, "bond_order": 0.4}]}, {"point": "intermediate 3", "what": "an intermediate with the bond broken and a new group on the centre", "molecules": "SiOF₃⁻ + SbH₂⁻ + H₃O⁺ + 2 H₂O", "free_energy_at_25_C_kJ_per_mol": {"ωB97M-V": -36.3, "PBE0-D3(BJ)": -36.3, "r²SCAN-D4": -46.1, "LC-ωPBE-D3(BJ)": -28.6, "CCSD(T)": -39.1, "ωB97M-V in C-PCM": -59.4}, "energy_without_thermal_terms_by_ωB97M-V_kJ_per_mol": -100.9, "centre": "Si2", "centre's_charge": 2.06, "centre's_neighbours": [{"atoms": "Si2–Sb5", "group": "SbH₂, which leaves", "length_ang": 4.323, "bond_order": 0, "charge": -0.56}, {"atoms": "Si2–F1", "group": "F", "length_ang": 1.605, "bond_order": 0.62, "charge": -0.59, "hydrogen_bonds_accepted": 0, "angle_from_the_leaving_atom": 63}, {"atoms": "Si2–F3", "group": "F", "length_ang": 1.605, "bond_order": 0.63, "charge": -0.59, "hydrogen_bonds_accepted": 0, "angle_from_the_leaving_atom": 163}, {"atoms": "Si2–F4", "group": "F", "length_ang": 1.604, "bond_order": 0.62, "charge": -0.59, "hydrogen_bonds_accepted": 0, "angle_from_the_leaving_atom": 72}, {"atoms": "Si2–O9", "group": "O", "length_ang": 1.558, "bond_order": 1.01, "charge": -1.05, "hydrogen_bonds_accepted": 2, "angle_from_the_leaving_atom": 82}]}, {"point": "saddle 3", "what": "Between the two ends of its descents, H12 moves from O6 to Sb5.", "unstable_mode_per_cm": "1283i", "that_mode_mostly_changes": ["O6–H12", "Sb5–H12"], "free_energy_at_25_C_kJ_per_mol": {"ωB97M-V": -25.6, "PBE0-D3(BJ)": -27.7, "r²SCAN-D4": -42.5, "LC-ωPBE-D3(BJ)": -19.0, "CCSD(T)": -27.2, "ωB97M-V in C-PCM": -49.4}, "energy_without_thermal_terms_by_ωB97M-V_kJ_per_mol": -85.4, "centre": "Si2", "centre's_charge": 2.05, "centre's_neighbours": [{"atoms": "Si2–Sb5", "group": "SbH₂, which leaves", "length_ang": 4.304, "bond_order": 0, "charge": -0.28}, {"atoms": "Si2–F1", "group": "F", "length_ang": 1.608, "bond_order": 0.61, "charge": -0.59, "hydrogen_bonds_accepted": 0, "angle_from_the_leaving_atom": 64}, {"atoms": "Si2–F3", "group": "F", "length_ang": 1.609, "bond_order": 0.62, "charge": -0.59, "hydrogen_bonds_accepted": 0, "angle_from_the_leaving_atom": 162}, {"atoms": "Si2–F4", "group": "F", "length_ang": 1.608, "bond_order": 0.62, "charge": -0.59, "hydrogen_bonds_accepted": 0, "angle_from_the_leaving_atom": 70}, {"atoms": "Si2–O9", "group": "O", "length_ang": 1.554, "bond_order": 1.05, "charge": -1.08, "hydrogen_bonds_accepted": 2, "angle_from_the_leaving_atom": 83}], "other_changing_bonds": [{"atoms": "Sb5–H12", "length_ang": 2.035, "bond_order": 0.54}, {"atoms": "O6–H12", "length_ang": 1.24, "bond_order": 0.4}]}, {"point": "the products' complex", "molecules": "SiH₂O₂F₃⁻ + SbH₃ + 2 H₂O", "free_energy_at_25_C_kJ_per_mol": {"ωB97M-V": -148.8, "PBE0-D3(BJ)": -126.3, "r²SCAN-D4": -142.0, "LC-ωPBE-D3(BJ)": -142.9, "CCSD(T)": -145.7, "ωB97M-V in C-PCM": -160.1}, "energy_without_thermal_terms_by_ωB97M-V_kJ_per_mol": -216.8, "centre": "Si2", "centre's_charge": 2.0, "centre's_neighbours": [{"atoms": "Si2–Sb5", "group": "SbH₃, which leaves", "length_ang": 4.212, "bond_order": 0, "charge": 0.33}, {"atoms": "Si2–F1", "group": "F", "length_ang": 1.689, "bond_order": 0.51, "charge": -0.65, "hydrogen_bonds_accepted": 0}, {"atoms": "Si2–F3", "group": "F", "length_ang": 1.718, "bond_order": 0.49, "charge": -0.66, "hydrogen_bonds_accepted": 0}, {"atoms": "Si2–F4", "group": "F", "length_ang": 1.644, "bond_order": 0.59, "charge": -0.61, "hydrogen_bonds_accepted": 0}, {"atoms": "Si2–O7", "group": "OH", "length_ang": 1.675, "bond_order": 0.69, "charge": -0.89, "hydrogen_bonds_accepted": 1}, {"atoms": "Si2–O8", "group": "OH", "length_ang": 1.679, "bond_order": 0.68, "charge": -0.89, "hydrogen_bonds_accepted": 1}]}], "barrier": {"at_25_C_kJ_per_mol": {"ωB97M-V": 38.8, "PBE0-D3(BJ)": 36.3, "r²SCAN-D4": 33.8, "LC-ωPBE-D3(BJ)": 44.1, "CCSD(T)": 38.3, "ωB97M-V in C-PCM": 44.3}, "range_over_the_methods_kJ_per_mol": 10.5, "that_range_as_percent_of_ωB97M-V's_barrier": 27, "by_ωB97M-V_it_runs": "from intermediate 1 to saddle 3", "its_parts_by_ωB97M-V_kJ_per_mol": {"energy_in_a_vacuum": 21.2, "the_continuum": 36.8, "zero_point_energy": -17.1, "thermal_enthalpy": -0.7, "minus_T_times_entropy": -1.3}, "the_same_rise_by_the_structures'_B3LYP-D4_kJ_per_mol": 29.4}, "rates": [{"celsius": 25, "barrier_by_ωB97M-V_kJ_per_mol": 38.8, "log10_of_the_rate_per_second_with_1_mol_per_L_of_etchant": {"ωB97M-V": 6.0, "PBE0-D3(BJ)": 6.4, "r²SCAN-D4": 6.9, "LC-ωPBE-D3(BJ)": 5.1, "CCSD(T)": 6.1, "ωB97M-V in C-PCM": 5.0}}, {"celsius": 80, "barrier_by_ωB97M-V_kJ_per_mol": 44.4, "log10_of_the_rate_per_second_with_1_mol_per_L_of_etchant": {"ωB97M-V": 6.3, "PBE0-D3(BJ)": 6.1, "r²SCAN-D4": 6.5, "LC-ωPBE-D3(BJ)": 6.2, "CCSD(T)": 5.8, "ωB97M-V in C-PCM": 5.0}}], "net_reaction": {"about": "That bond's reaction with the neutral reagent, between separate molecules in the continuum with no explicit water, each at 1 mol/L but for water, which is pure. Against eight measured equilibria, ωB97M-V's net reactions are 28 kJ/mol (109%) too favourable for the four in which HF replaces a borate's OH, and 6 (47%) off on average for the rest.", "smiles": "F[Si](F)(F)[SbH2] + O >> O[Si](F)(F)F + [SbH3]", "free_energy_at_25_C_kJ_per_mol": {"ωB97M-V": -83.3, "PBE0-D3(BJ)": -71.0, "r²SCAN-D4": -85.8, "LC-ωPBE-D3(BJ)": -77.2, "CCSD(T)": -85.4, "ωB97M-V in C-PCM": -95.0}, "energy_without_thermal_terms_by_ωB97M-V_kJ_per_mol": -66.1}, "other_saddles_or_held_points": {"about": "These are the structures' own B3LYP-D4 energies, with no thermal terms, above the reactants' complex. None is on the paths above.", "list": [{"between": ["the products' complex", "an intermediate with the bond broken and a new group on the centre"], "is_a_saddle": true, "energy_kJ_per_mol": -81.0, "changing_bonds_ang": ["Sb–H 2.06", "O–H 1.21"]}, {"between": ["the products' complex", "an intermediate with the bond broken and a new group on the centre"], "is_a_saddle": true, "energy_kJ_per_mol": -74.3, "changing_bonds_ang": ["Sb–H 2.02", "O–H 1.25"]}, {"between": ["intermediate 1", "an adduct"], "is_a_saddle": true, "energy_kJ_per_mol": -72.3, "changing_bonds_ang": ["Si–O 2.80"]}, {"between": ["an intermediate with the bond broken and a new group on the centre", "an adduct"], "is_a_saddle": true, "energy_kJ_per_mol": -48.1, "changing_bonds_ang": ["Si–Sb 3.53"]}, {"between": ["the products' complex", "an adduct"], "is_a_saddle": true, "energy_kJ_per_mol": -46.7, "changing_bonds_ang": ["Si–Sb 3.53"]}, {"between": ["an intermediate with the bond broken and a new group on the centre", "an adduct"], "is_a_saddle": true, "energy_kJ_per_mol": -38.4, "changing_bonds_ang": ["Si–Sb 3.53", "O–H 1.47", "O–H 1.05"]}, {"between": ["intermediate 1", "an adduct"], "is_a_saddle": true, "energy_kJ_per_mol": -19.2, "changing_bonds_ang": ["O–H 1.12", "O–H 1.44", "O–H 1.34", "O–H 1.06"]}, {"between": ["the reactants' complex", "an adduct"], "is_a_saddle": false, "energy_kJ_per_mol": 3.3, "changing_bonds_ang": ["Si–O 3.37"]}]}, "starts_in_the_search": 7611, "series": ["SiF₃ bound to a dopant, in which what changes is the group that leaves", "SiF₃–SbH₂ with each etchant"], "structures_ang": {"the separate cluster": ["F -0.429 0.576 -2.085", "Si 0.267 -0.113 -0.807", "F -0.232 -1.643 -0.877", "F 1.824 -0.198 -1.206", "Sb -0.158 1.145 1.396", "H -1.738 0.472 1.376", "H 0.466 -0.238 2.202"], "the reactants' complex": ["F -0.145 2.528 2.585", "Si -0.017 1.479 1.368", "F -1.061 0.319 1.764", "F 1.428 0.811 1.599", "Sb -0.370 2.456 -0.982", "O 2.185 -0.353 -1.539", "O -2.070 -0.956 -1.226", "O 0.336 -2.480 1.888", "O 0.290 -1.916 -0.663", "H -1.782 3.208 -0.354", "H 0.604 3.780 -0.480", "H 1.728 0.369 -1.995", "H -1.142 -1.321 -1.021", "H -1.912 -0.174 -1.775", "H -0.195 -1.780 2.294", "H 0.318 -2.264 0.894", "H 1.437 -0.959 -1.204", "H 0.367 -2.748 -1.153"], "held point 1": ["F 1.434 -1.020 -1.663", "Si 2.278 -0.598 -0.359", "F 2.675 -1.991 0.343", "F 3.677 -0.095 -0.988", "Sb 1.171 1.105 1.215", "O -2.721 1.073 1.516", "O -1.986 -0.378 -0.533", "O -0.520 -2.155 0.691", "O -0.709 1.335 -2.014", "H 1.792 2.342 0.198", "H 2.644 1.065 2.107", "H -1.874 1.337 1.904", "H -2.743 -0.777 -0.985", "H -2.458 0.507 0.713", "H -0.337 -1.755 1.553", "H -1.102 -1.473 0.211", "H -1.213 0.645 -1.459", "H -0.007 0.832 -2.451"], "intermediate 1": ["F -2.126 -0.685 0.894", "Si -0.706 -0.277 1.784", "F -1.643 -0.097 3.137", "F 0.686 0.062 2.736", "Sb 0.308 -2.619 1.228", "O 1.958 1.150 -0.396", "O -0.459 1.132 0.915", "O 0.466 -0.325 -2.213", "O -1.674 1.318 -1.576", "H 1.831 -1.973 0.767", "H -0.231 -2.632 -0.406", "H 2.571 0.576 0.089", "H -1.027 1.239 0.115", "H 1.154 1.201 0.177", "H 1.096 0.153 -1.620", "H 0.264 -1.142 -1.728", "H -0.949 0.738 -1.915", "H -1.518 2.180 -1.988"], "saddle 1": ["F 1.772 1.814 2.631", "Si 0.364 1.303 2.026", "F 0.130 0.015 2.945", "F -0.590 2.512 2.449", "Sb -2.874 0.016 1.344", "O 2.297 -1.102 -0.405", "O -0.761 0.782 -1.593", "O 0.396 -1.578 -2.343", "O 0.707 1.087 0.484", "H -2.208 -1.509 0.867", "H -3.304 0.338 -0.310", "H 2.289 -1.767 0.301", "H -0.419 -0.080 -1.946", "H -1.645 0.581 -1.229", "H 1.137 -1.499 -1.693", "H 0.819 -1.567 -3.215", "H 0.052 0.979 -0.296", "H 1.840 -0.325 -0.020"], "intermediate 2": ["F -1.042 -3.656 1.349", "Si -0.418 -2.387 0.619", "F 0.660 -2.972 -0.395", "F 0.424 -1.616 1.733", "Sb 2.160 -0.022 -1.975", "O -1.568 -1.537 -0.042", "O -1.296 0.761 -1.041", "O -1.119 2.438 1.113", "O 1.368 1.306 1.322", "H 0.960 -0.855 -2.903", "H 2.130 1.294 -3.100", "H -1.462 -0.585 -0.453", "H -0.345 0.739 -1.313", "H -1.319 1.404 -0.285", "H -1.673 2.137 1.850", "H -0.218 2.072 1.301", "H 1.276 0.484 1.829", "H 1.483 0.995 0.390"], "saddle 2": ["F 3.572 0.877 -0.379", "Si 2.024 0.856 -0.773", "F 1.821 2.132 -1.711", "F 1.872 -0.401 -1.747", "Sb -1.792 0.077 -2.829", "O 1.104 0.817 0.497", "O -1.604 -1.394 2.060", "O -1.307 0.810 0.572", "O 1.131 -1.320 2.307", "H -0.769 1.378 -3.336", "H -3.193 1.029 -3.189", "H -1.883 -2.160 1.534", "H -0.628 -1.506 2.184", "H -1.527 -0.017 1.095", "H 1.606 -2.062 1.902", "H -1.584 0.620 -0.381", "H 1.236 -0.576 1.672", "H -0.079 0.839 0.522"], "intermediate 3": ["F 1.197 1.927 -1.613", "Si 1.918 1.647 -0.207", "F 3.480 1.763 -0.556", "F 1.615 2.968 0.652", "Sb -2.361 2.260 -0.142", "O -0.655 -0.203 1.539", "O 1.244 -2.019 -0.923", "O -1.080 -2.495 0.398", "O 1.528 0.306 0.485", "H -2.320 1.320 -1.594", "H -4.011 1.804 0.119", "H -1.280 0.500 1.122", "H -1.821 -2.463 -0.227", "H 1.977 -2.615 -0.711", "H -0.914 -1.102 1.129", "H -0.259 -2.448 -0.160", "H 0.303 0.030 1.120", "H 1.438 -1.181 -0.431"], "saddle 3": ["F 1.282 1.879 -1.634", "Si 1.977 1.633 -0.205", "F 3.541 1.844 -0.520", "F 1.587 2.949 0.633", "Sb -2.299 2.124 -0.143", "O -0.679 -0.148 1.565", "O 1.216 -1.984 -0.915", "O -1.153 -2.487 0.334", "O 1.629 0.285 0.483", "H -2.357 1.150 -1.569", "H -3.893 1.620 0.292", "H -1.347 0.698 0.952", "H -1.867 -2.396 -0.315", "H 1.931 -2.605 -0.710", "H -0.948 -1.026 1.163", "H -0.314 -2.408 -0.190", "H 0.255 0.024 1.193", "H 1.438 -1.154 -0.413"], "the products' complex": ["F -1.071 1.414 -2.034", "Si -1.075 1.482 -0.346", "F -1.108 1.574 1.369", "F -2.018 2.827 -0.408", "Sb 0.980 -1.146 2.225", "O -0.516 -2.041 -1.674", "O 0.590 1.662 -0.362", "O -1.819 -0.022 -0.307", "O 1.865 -0.512 -1.674", "H 1.925 0.284 2.091", "H 2.267 -1.964 3.025", "H -0.905 -2.111 -2.559", "H 0.984 1.694 0.523", "H 1.497 0.289 -1.243", "H 1.089 -1.112 -1.728", "H -1.045 -1.343 -1.220", "H -1.975 -0.352 0.591", "H 0.334 -0.623 3.731"]}, "run_times": ["search by a learned potential (OrbMol-v2) plus a model of solvation, 2 runs (11 to 18 atoms): 298 to 1,250 s each on 16 vCPUs (AMD EPYC).", "convergence of saddles, with the descents to their ends, by B3LYP-D4 in C-PCM water, in PySCF, 12 runs (18 atoms): 241 to 519 s each on 8 vCPUs (AMD EPYC).", "relaxation of the lowest candidates by B3LYP-D4 in C-PCM water, in PySCF, 6 runs (18 atoms): 44 to 454 s each on 8 vCPUs (AMD EPYC, Intel Xeon).", "vibrations by B3LYP-D4 in C-PCM water, in PySCF, 9 runs (18 atoms): 266 to 396 s each on 16 vCPUs (AMD EPYC, Intel Xeon).", "def2-TZVPD single points in PySCF, in four functionals in SMD water, and in ωB97M-V also in C-PCM and a vacuum, 20 runs (3 to 18 atoms): 18 to 723 s each on 4 vCPUs (AMD EPYC, Intel Xeon).", "search by a learned potential (OrbMol-v2) plus a model of solvation, 4 runs (3 to 7 atoms): 10 to 93 s each on 4 vCPUs (AMD EPYC).", "relaxation of the lowest candidates by B3LYP-D4 in C-PCM water, in PySCF, 5 runs (3 to 11 atoms): 12 to 108 s each on 4 vCPUs (AMD EPYC).", "vibrations by B3LYP-D4 in C-PCM water, in PySCF, 5 runs (3 to 11 atoms): 7 to 101 s each on 4 vCPUs (AMD EPYC)."]}